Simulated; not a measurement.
{"formula": "TlNbOBr4", "space_group": "C2", "property": "vacancy", "of": {"defect": "Tl vacancy", "charge": 0}, "method": {"name": "r²SCAN+rVV10 supercell, relaxed in a fixed cell", "program": "dft", "known_error": "In 25 pure metals the vacancy's energy was 0.3 eV from the measured one on average and up to 1.1 eV off, and five vacancies other than O's in compounds with a gap were 0.2 to 1.1 eV too low; no alloy or metallic compound was checked, and of magnetic compounds only two oxides, whose O vacancies were 0.3 and 0.9 eV too high."}, "notes": ["It is in a supercell of 63 atoms that repeats every 11.9 Å.", "In the compound the chemical potential of Tl is at most its element's, and wherever it is lower, the vacancy costs less by as much.", "Only the neutral defect was calculated, though in a crystal with a gap a charged one may cost less.", "The values leave out spin–orbit coupling.", "The remaining notes are on the crystal's structure and ground state.", "The gap of a halide in r²SCAN+rVV10 is typically 25 to 35% too narrow, by our tests."], "caution": "Some of these results are doubtful; see the notes after them.", "structure": {"cell": {"a": 13.062, "b": 3.97, "c": 7.656, "beta": 107.62}, "sites": [["Tl", "2a", 0, 0, 0], ["Nb", "2b", 0, 0.5547, 0.5], ["O", "2b", 0, 0.9997, 0.5], ["Br", "4c", 0.1421, 0.4896, 0.3358], ["Br", "4c", 0.1467, 0.4902, 0.8084]], "relaxed_in": "r²SCAN+rVV10", "starting_structure": "a calculated one from the Materials Project"}, "values": {"formation_energy_with_its_atom_put_in_its_element_eV": 2.56, "the_same_with_no_atom_moved_eV": 2.73, "element_as": "hcp Tl (space group P6_3/mmc)", "change_of_net_moment_muB": null}, "ground_state": {"method": "r²SCAN+rVV10", "program": "dft", "energy_above_hull_meV_per_atom": 0, "magnetic_order": "none"}, "notes_on_the_results": {"notes": ["Relaxing moves the nearest atoms: 8 Br by 0.01 Å outwards on average; 2 O by 0.01 Å outwards.", "It has no moment in this cell, where both spins share an odd number of electrons equally, though a lone vacancy would have at least one unpaired. The crystal's gap in r²SCAN+rVV10 is 1.30 eV, and the vacancy leaves 1.0 holes in the valence band or near it. Electrons or holes crowd the band of so small a cell, and an estimate of that, 0.13 eV, has been taken off the energy. Even so, the vacancy's energy can lie 0.5 eV from a lone one's.", "Many real oxides, nitrides and halides trap a hole on one or two anions beside a cation's vacancy, and a functional without exact exchange tends to spread it. So such a vacancy's empty levels may lie much deeper in the gap, and nothing here shows that it is a shallow acceptor.", "A learned potential (PET-OMat) gave DFT its first guess, and found no other low minimum by pushing the atoms around this vacancy."]}, "run_times": {"this_property": ["The learned potential PET-OMat, relaxations of a supercell with a vacancy (62 atoms, 1 defect position): 49 s on 16 vCPUs (AMD EPYC).", "r²SCAN+rVV10 relaxation in a fixed cell, 2 runs (6 k-points): 30 s (62 atoms, 5 steps) and 33 s (63 atoms, 6 steps) on 16 vCPUs (AMD EPYC).", "r²SCAN+rVV10 single point, 4 runs (62 atoms): from 19 s (6 k-points) to 37 s (6 k-points, spin-polarised) on 16 vCPUs (AMD EPYC), summing to 1.9 min.", "r²SCAN+rVV10 single point, 2 runs (7 atoms): 10 s (54 k-points) and 13 s (135 k-points) on 4 vCPUs (AMD EPYC).", "Together these used 62 vCPU-minutes.", "Its runs, timed or not, include those on the perfect crystal, but not any shared ones behind its element's energy."]}}